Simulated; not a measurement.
{"formula": "ZrPtGe", "space_group": "Pnma", "property": "optical response and colour of a metal", "method": {"name": "r²SCAN", "program": "dft", "known_error": "In our tests on 21 metals, its reflectance near 633 nm missed the measured one by 4 percentage points in the median, but by 19 to 28 in copper, TiN and AuAl₂, and in an earlier test by 38 in VN."}, "notes": ["The spectrum is that of independent particles, without local fields or spin–orbit coupling. The free electrons' damping isn't calculated, but taken as 0.1 eV. The transitions between bands are smeared by 0.1 eV, and their lifetimes, which would smooth peaks and dips, are left out.", "A reflectance is a flat surface's at normal incidence, and the colour is that of its mirror reflection in daylight. They and ε are means over polarisations. The film is free-standing and has that mean ε, and the sunlight is AM1.5G. The sphere is far smaller than the wavelength, and a value for a range is a mean over photon energy.", "The remaining notes are on the crystal's structure and ground state.", "A real form can lie above another if it is made at high pressure or temperature. DFT can also misrank two forms, as r²SCAN puts rutile above anatase, and hcp Co above bcc."], "caution": "Some of these results are doubtful; see the notes after them.", "values": {"unscreened_plasma_energy_of_free_electrons_eV": null, "polarisation_of_plasmon_and_onset": "none, as they are those of the mean ε", "lowest_plasmon_eV": null, "interband_onset_eV": null, "reflectance_percent": {"450 nm": 49, "550 nm": 49, "633 nm": 54, "650 nm": 54}, "permittivity_at_633_nm": {"ε1": 8.1, "ε2": 24}, "interband_ε2": {"0.5 eV": 28, "0.75 eV": 21, "1 eV": 24, "1.25 eV": 32, "1.5 eV": 29, "2 eV": 23, "3 eV": 17, "5 eV": 10}, "colour_CIELAB": {"L*": 76, "a*": 3, "b*": 1, "C*": 3}, "sunlight_absorbed_by_an_opaque_piece_percent": 47, "daylight_through_a_10_nm_film_percent": 22, "width_of_hyperbolic_range_eV": 0.0, "absorption_of_a_small_sphere_in_water_um2_per_um3": {"400 to 700 nm": 11, "700 to 1350 nm": 3.1}, "mean_interband_ε2_from_800_to_2500_nm": 27}, "structure": {"cell": {"a": 6.694, "b": 3.987, "c": 7.699}, "sites": [["Zr", "4c", 0.0271, 0.25, 0.1831], ["Pt", "4c", 0.1443, 0.25, 0.5642], ["Ge", "4c", 0.2543, 0.25, 0.8791]], "relaxed_in": "r²SCAN", "starting_structure": "a measured one from the Crystallography Open Database"}, "ground_state": {"method": "r²SCAN", "program": "dft", "energy_above_hull_meV_per_atom": 58, "magnetic_order": "none"}, "notes_on_the_results": {"notes": ["In this method it is a semimetal, whose few free carriers depend on how the Fermi level is smeared. Their plasma energy comes out about 1.0 eV (0.9 along a, 1.2 along b and 1.0 along c), which is too rough to count as a value, and the plasmon gets none either.", "Up to 8 eV, the mean ε₂ of the transitions between bands has a local peak of 33 at 1.3 eV. It is already over 1 at 0.3 eV, the lowest energy that is looked at, so no onset is given.", "At 633 nm, by axis, ε is −0.55 + 19i along a, 8.6 + 24i along b and 16 + 29i along c. Depending on the polarisation, it reflects 54% along a, 52% along b and 55% along c, a contrast of 3 points.", "The absorption of a small sphere of it in water has no strong, clear peak between 0.5 and 5 eV, but rises to 43 μm² per μm³ by 5 eV. The sphere's plasmon needs ε₁ near −3.5 and a small ε₂.", "From 3.03 eV to 4.37 eV, ε₁ is negative for one polarisation and positive for another, and that is the widest of several such stretches. But to count as hyperbolic it has to be larger in size than ε₂ in both, and no such range is 0.05 eV wide. Within that stretch it comes nearest at 3.88 eV, where ε is 1.6 + 15i along a, 1.6 + 13i along b and −1.7 + 14i along c.", "The remaining notes are on the crystal's structure and ground state.", "The crystal lies 58 meV per atom above another structure of this formula, one built by analogy with a form of TiPtGe, in space group F-43m."]}, "run_times": {"this_property": ["r²SCAN single point with independent-particle optics (12 atoms, 320 k-points, 101 empty bands): 44 min on 4 vCPUs (AMD EPYC)."]}}